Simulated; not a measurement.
{"formula": "Ag2MnF8", "space_group": "P-3m1", "property": "altermagnetism and spin splitting", "method": {"name": "r²SCAN+U (U = 1.7 eV on Mn)", "program": "dft", "known_error": "Its classing of a given order agreed with a second analysis for all 137 antiferromagnets in our tests, so it is as sure as the calculated order and structure."}, "notes": ["The remaining notes are on the crystal's structure and ground state.", "r²SCAN+U can choose the wrong magnetic order, or give one to a crystal that really has none."], "caution": "The crystal's structure or ground state is in some doubt; see the notes after the results.", "values": {"is_altermagnet": false, "largest_spin_moment_within_a_sphere_μB": 2.49}, "structure": {"cell": {"a": 6.419, "c": 4.142}, "sites": [["Ag", "2d", "1/3", "2/3", 0.2127], ["Mn", "1a", 0, 0, 0], ["F", "2d", "1/3", "2/3", 0.715], ["F", "6i", 0.1354, 0.8646, 0.2422]], "relaxed_in": "r²SCAN+U (U = 1.7 eV on Mn)", "starting_structure": "a calculated one from the Alexandria database"}, "ground_state": {"method": "r²SCAN+U", "program": "dft", "energy_above_hull_meV_per_atom": 76, "magnetic_order": "antiferromagnetic"}, "notes_on_the_results": {"notes": ["In the calculated order, spins are opposed in all of the Mn–Mn pairs at 4.14 Å. The real crystal's pattern can be another.", "It isn't an altermagnet, since a translation takes one spin's atoms to the other's, which makes the two spins' bands the same at every k-point. None of the orders that were searched is one.", "The remaining notes are on the crystal's structure and ground state.", "Another structure of this formula, one from Alexandria in space group C2/m, lies 37 meV per atom below the crystal.", "The crystal has moments on Ag, which has no U, and in our tests on such compounds the gap in r²SCAN+U was typically a third of HSE06's."]}}